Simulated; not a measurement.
{"formula": "Hf3O3N2", "space_group": "Cmcm", "property": "point defect", "of": {"defect": "S on N's site"}, "method": {"name": "HSE06 supercell at one k-point, with the atoms held where r²SCAN left them after a search in PBEsol, and corrected for its size", "program": "VASP 6.6.1, with our DFT code for the band gap and the permittivities, and pydefect 0.10.1 for the correction"}, "notes": ["Charges from +1 to −3 were calculated, in a supercell of 80 atoms whose images lie 10.5 Å apart. There, at one mean-value k-point, away from Γ, VASP relaxed 23 defect structures with PBEsol, and then, with r²SCAN, the best at each charge that the defect held. A relaxation stops, often at its first step in the second functional, once it is predicted to gain under 4 meV more in the first or 8 meV in the second, and that gain is counted. One that runs out of steps may have up to 50 meV left. The size correction (after Kumagai and Oba) uses a static permittivity of 12 to 22 by axis.", "Only the nearest neighbours are listed, so longer bonds may be left out.", "The remaining notes are on the crystal's structure and ground state.", "The gap in r²SCAN is typically 20 to 30% too narrow, by our tests."], "caution": "Some of these results are doubtful; see the notes after them.", "structure": {"cell": {"a": 4.031, "b": 10.51, "c": 10.535}, "sites": [["Hf", "4c", 0, 0.1918, 0.25], ["Hf", "8f", 0, 0.1438, 0.5571], ["O", "4c", 0, 0.7519, 0.25], ["O", "8f", 0, 0.0436, 0.116], ["N", "8f", 0, 0.3008, 0.0789]], "relaxed_in": "r²SCAN", "starting_structure": "a calculated one from the Materials Project"}, "values": {"host_band_gap_eV": 4.58, "stable_charges": [1, -1, -2, -3], "transition_levels": [{"charges": "+1/-1", "above_valence_band_eV": 3.56, "below_conduction_band_eV": 1.02}, {"charges": "-1/-2", "above_valence_band_eV": 4.26, "below_conduction_band_eV": 0.32}, {"charges": "-2/-3", "above_valence_band_eV": 4.51, "below_conduction_band_eV": 0.07}]}, "ground_state": {"method": "r²SCAN", "program": "our DFT code", "energy_above_hull_meV_per_atom": 25, "magnetic_order": "none"}, "notes_on_the_results": {"notes": ["VASP then ran HSE06 on five of the defect's structures and on the perfect cell, with the atoms held. Those are the states that were stable in r²SCAN or might become so, and the hybrid hasn't tested any other charge. The valence-band top is the perfect cell's highest level, moved by r²SCAN's step from its k-point to the true top, and the gap of 4.6 eV is HSE06's by our DFT code. These values leave out spin–orbit coupling, which hardly changes the ground state's gap.", "As the Fermi level rises through the gap, the defect's charge goes from +1 to −1, then −2, then −3. (+1/−1) lies 3.56 eV above the valence-band top and 1.02 eV below the conduction-band bottom. It takes more than one electron at once (negative U), and there the charge 0 lies 0.30 eV higher. (−1/−2) lies 4.26 eV above the valence-band top and 0.32 eV below the conduction-band bottom. (−2/−3) lies 4.51 eV above the valence-band top and 0.07 eV below the conduction-band bottom.", "Counting from the valence-band top, the study from r²SCAN's energies, in the same gap, has (+1/−1) at 3.43 eV; (−1/−2) at 4.13 eV; (−2/−3) at 4.41 eV.", "At a charge of +1, it has 4 Hf at 2.38 to 2.76 Å and 2 O at 2.90 Å, where N had 4 Hf at 2.11 to 2.19 Å and 2 O at 2.75 Å, and lies 0.6 Å off the site. At a charge of −1, it has 3 Hf at 2.55 to 2.82 Å, 4 O at 2.80 to 3.07 Å and 1 N at 3.09 Å, where N had 4 Hf at 2.11 to 2.19 Å and 2 O at 2.75 Å (of which 1 Hf is now 4.14 Å away), and lies 1.9 Å off the site. At a charge of −2, with one unpaired electron and 77% of the atoms' spin on three Hf, it has 3 Hf at 2.54 to 2.68 Å, 4 O at 2.80 to 3.10 Å and 1 N at 3.09 Å, where N had 4 Hf at 2.11 to 2.19 Å and 2 O at 2.75 Å (of which 1 Hf is now 4.06 Å away), and lies 1.9 Å off the site. At a charge of −3, it has 3 Hf at 2.55 to 2.63 Å and 2 O at 2.79 Å, where N had 4 Hf at 2.11 to 2.19 Å (of which 1 Hf is now 3.95 Å away), and lies 1.9 Å off the site.", "That near the conduction-band bottom, and at so high a charge, (−2/−3) may not lie in the gap at all, given the error of the correction for the cell's size.", "In r²SCAN another spin lay about as low at a charge of −3. The hybrid wasn't run with that spin, so such a charge may be more stable than it seems here.", "HSE06 often makes so wide a gap too narrow, by a few tenths of an eV or, in the widest, by over 2 eV, so levels may lie further from one edge or both than is given, and one just inside the true gap may be missed.", "The remaining notes are on the crystal's structure and ground state.", "The crystal lies 25 meV per atom above another structure of this formula, one from our own calculations in space group Cmc2_1."], "on_the_method": {"known_error": "Twenty donors' levels were 0.13 eV from measured ones on average, but the eight deeper than 0.1 eV were 0.3 off and the worst 1.2."}}, "run_times": {"this_property": ["Our DFT code, r²SCAN single point (16 atoms, 48 k-points): 7 s on 4 vCPUs (Intel Xeon).", "Our DFT code, HSE06 single point with band energies (16 atoms, 24 k-points, bands at 3 k-points): 56 s on 16 vCPUs (Intel Xeon).", "Our DFT code, r²SCAN single point with band energies (16 atoms, 96 k-points, bands at 4 k-points): 12 s on 4 vCPUs (Intel Xeon 6975P-C).", "Our DFT code, r²SCAN DFPT Γ-point phonons, permittivity and Born charges with their ground state (16 atoms, 48 k-points, further k-points of its own for the field's response): 60 s on 16 vCPUs (AMD EPYC).", "pydefect, finite-size charge corrections, 29 runs: 1 to 3 s each on 4 vCPUs, summing to 59 s.", "Its runs, timed or not, include those on the perfect crystal, and the semilocal search for the defect's structures."]}}